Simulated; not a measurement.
{"formula": "TaAgAl2", "space_group": "P4/mmm", "property": "relaxed structure and formation energy", "method": {"name": "r²SCAN", "program": "dft", "known_error": "On alloys and other crystals with few anions or none in our tests, it missed measured formation enthalpies by 0.05 eV per atom and volumes by 1.5% on average. Its competing phases and elements may have used any of our builds. Put on one zero, their energies agreed within 0.13 meV per atom in nine of ten, but about one magnetic run in fifty ended in another state."}, "notes": ["A learned potential took the relaxation's first steps, and DFT finished it. No distortion of lower symmetry was looked for, except any that an order of spins or orbitals brings, so the crystal may be unstable against one.", "The values with spin–orbit coupling rest on a further run, with no atom moved. All the others leave it out.", "The hull is built from a list of measured and predicted phases of these elements, in the same method. Most of those were relaxed by a learned potential and then loosely by DFT, which in a few left the potential's cell as it was.", "In our tests the cohesive energies of 22 transition metals missed by 0.4 eV per atom on average, and a compound carries its elements' errors in proportion.", "The states at the Fermi level are averaged over about 0.1 eV.", "The formation energy is relative to bcc Ta, fcc Ag and fcc Al.", "Our list of phases has no other structure of this formula, so none was compared."], "structure": {"cell": {"a": 4.116, "c": 3.796}, "sites": [["Ta", "1a", 0, 0, 0], ["Ag", "1c", 0.5, 0.5, 0], ["Al", "2e", 0, 0.5, 0.5]], "relaxed_in": "r²SCAN", "before_relaxation": {"source": "a guess, made by putting other elements into a known structure and scaling its cell", "space_group": "P4/mmm", "cell": {"a": 4.158, "c": 3.777}, "sites": [["Ta", "1a", 0, 0, 0], ["Ag", "1c", 0.5, 0.5, 0], ["Al", "2e", 0, 0.5, 0.5]]}}, "values": {"formation_energy_eV_per_atom": -0.129, "energy_above_hull_meV_per_atom": 137, "cohesive_energy_eV_per_atom": 4.63, "band_gap_eV": 0.0, "states_at_fermi_level_per_eV_per_atom": 0.24, "unenhanced_sommerfeld_coefficient_mJ_per_K2_per_mol_of_atoms": 0.56, "density_g_per_cm3": 8.85, "volume_Å3_per_atom": 16.08, "magnetic_order": "none", "formation_energy_with_spin_orbit_eV_per_atom": -0.128, "band_gap_with_spin_orbit_eV": 0.0, "states_at_fermi_level_with_spin_orbit_per_eV_per_atom": 0.25, "dimensions_of_bonding": 3, "is_polar": false, "nearest_neighbours_Å": {"Ag–Al": 2.8, "Ta–Al": 2.8}, "neighbours": {"Ta": "8 Al at 2.80 Å and 4 Ag at 2.91 Å [cuboctahedron]", "Ag": "8 Al at 2.80 Å and 4 Ta at 2.91 Å [cuboctahedron]", "Al": "4 Ta at 2.80 Å, 4 Ag at 2.80 Å and 4 Al at 2.91 Å [cuboctahedron]"}, "shortest_distances_of_other_pairs_Å": {"Ta–Ta": 3.8, "Ag–Ag": 3.8}, "lowest_mixture_of_other_formulas": [{"formula": "TaAl3", "space_group": "I4/mmm", "share_of_atoms": 0.6, "formation_energy_eV_per_atom": -0.369, "structure_is_from": "the Materials Project"}, {"formula": "Ag", "share_of_atoms": 0.25}, {"formula": "Ta2Al", "space_group": "P4_2/mnm", "share_of_atoms": 0.15, "formation_energy_eV_per_atom": -0.302, "structure_is_from": "the Materials Project"}], "energy_above_that_mixture_meV_per_atom": 137}, "notes_on_the_results": {"notes": ["No lower state came from starting with parallel spins."]}, "run_times": {"relaxation_and_ground_state": ["The learned potential PET-MAD, first guess at the structure, which DFT may not use (4 atoms): 10 s on 4 vCPUs (Intel Xeon).", "r²SCAN single point, 4 runs (4 atoms): from 5 s (490 k-points, light settings) to 7 s (490 k-points, spin-polarised, light settings) on 4 vCPUs (AMD EPYC), summing to 23 s.", "r²SCAN relaxation (4 atoms, 588 k-points, 5 steps): 7 s on 4 vCPUs (AMD EPYC).", "r²SCAN relaxation (4 atoms, 3,072 k-points, 5 steps): 10 s on 16 vCPUs (AMD EPYC).", "r²SCAN single point with band energies (4 atoms, 686 k-points, bands at 291 k-points): 8 s on 4 vCPUs (AMD EPYC).", "r²SCAN single point with density of states (4 atoms, 2,304 k-points): 14 s on 4 vCPUs (AMD EPYC).", "r²SCAN+SOC single point with density of states (4 atoms, 2,304 k-points): 13 s on 16 vCPUs (AMD EPYC).", "Together these used 10 vCPU-minutes."]}}